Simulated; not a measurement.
{"formula": "CsAgBr2", "space_group": "Cmcm", "property": "lattice thermal conductivity", "of": {"temperature_K": 300}, "method": {"name": "the phonons' Boltzmann equation with three-phonon, four-phonon and isotope scattering, and wave-like tunnelling between branches, on forces from r²SCAN+rVV10", "program": "The DFT code, phono3py 4.13 and FourPhonon 1.3, with our own scripts for the force constants", "known_error": "In our tests near 300 K, some in PBEsol, crystals that were too anharmonic for this method or had imaginary modes came out at 0.3 to 4 times the measured value."}, "notes": ["An element's sites are numbered in the order in which the structure lists them.", "Wavevectors q are in the reciprocal axes of the conventional cell. After ≡ comes the shortest equivalent one.", "The remaining notes are on the crystal's structure and ground state.", "r²SCAN+rVV10 puts Cu's and Ag's filled d levels too high, so such a compound's gap is typically 1 to 2 eV too narrow, and can close."], "caution": "Some of these results are doubtful; see the notes after them.", "values": {"conductivity_W_per_m_K": null}, "structure": {"cell": {"a": 4.55, "b": 19.897, "c": 5.836}, "sites": [["Cs", "4c", 0, 0.0842, 0.25], ["Ag", "4c", 0, 0.2999, 0.25], ["Br", "4c", 0, 0.4324, 0.25], ["Br", "4c", 0, 0.7239, 0.25]], "relaxed_in": "r²SCAN+rVV10", "starting_structure": "a measured one from the Crystallography Open Database"}, "ground_state": {"method": "r²SCAN+rVV10", "program": "dft", "energy_above_hull_meV_per_atom": 0, "magnetic_order": "none"}, "notes_on_the_results": {"notes": ["The conductivity isn't settled, since in displacements as large as thermal motion's at 300 K the cubic forces are 36.2% of the harmonic ones, and we trust force constants of the lattice at rest only up to 30%. The fitted force constants give no imaginary phonon.", "Its phonons' widths are on average 11.6% of their frequencies, where we trust this perturbation theory only up to 8%. The solution itself came to 0.40 W/(m K), as a mean over directions. That and the figures below may be far off, and count as no values. In our tests, crystals that were too anharmonic mostly came out at 0.4 to 0.9 times their measured conductivities, but CuI at 4 times. The force constants were fitted to the forces in 140 randomly displaced supercells, with Born charges found by perturbation theory with r²SCAN.", "By direction, the solution came to 0.37 W/(m K) along a, 0.32 along b and 0.50 along c.", "The heat capacity is 1.24 MJ/(m³ K). In displacements as large as classical thermal motion's, the cubic forces are 36% of the harmonic ones. The strongest bonds set that figure, which says little of a loosely held atom. Over all the modes, most of which carry little heat, the phonons' widths are on average 11.6% of their frequencies. Four-phonon collisions make 23% of the scattering of those that carry the heat.", "Half of the heat is carried by phonons below 25 cm⁻¹, and nine tenths below 66, in a spectrum that reaches 159. Half is carried by free paths of over 3.3 nm, in modes that hold 2.2% of the heat capacity. Half is carried by phonons that are faster than 1.1 km/s, and half by those that live longer than 3.0 ps. These medians follow whichever modes still carry the heat, so more scattering can raise them.", "By frequency, in steps of 10 cm⁻¹ from zero, the shares of the heat are 17, 24, 18, 12, 10, 7, 4, 2 and 2%, with 5% above 90. By branch, counted from the lowest at each wavevector, the first 6 carry 28, 16, 20, 4, 5 and 3%, and the other 18 together 25%.", "These are the 8 modes with the largest shares of the heat on this mesh of 1,326 wavevectors, each with its number of equivalent wavevectors, its frequency, speed and lifetime, and their joint share: branch 1 at q = (0, 0, 1/13), ×2, 5 cm⁻¹, 1.1 km/s, 190 ps, 3.1%; branch 1 at q = (0, 1/3, 0), ×2, 6 cm⁻¹, 1.1 km/s, 140 ps, 3.0%; branch 3 at q = (0, 1/3, 1/13), ×4, 18 cm⁻¹, 2.5 km/s, 13 ps, 2.3%; branch 3 at q = (0, 1/3, 0), ×2, 16 cm⁻¹, 2.7 km/s, 14 ps, 1.9%; branch 3 at q = (1/17, 0, 0), ×2, 10 cm⁻¹, 2.2 km/s, 29 ps, 1.9%; branch 3 at q = (0, 0, 1/13), ×2, 12 cm⁻¹, 2.6 km/s, 18 ps, 1.7%; branch 3 at q = (1/17, 1/3, 1/13), ×8, 21 cm⁻¹, 2.4 km/s, 5.1 ps, 1.4%; branch 1 at q = (1/17, 1/3, 1/13), ×8, 9 cm⁻¹, 1.2 km/s, 21 ps, 1.4%. The modes nearest Γ also stand for the longer waves that the mesh misses, so their shares, and those of the lowest frequencies, depend on the mesh. The four-phonon rates are sampled at random, so the lifetime and share of a mode that is scattered mostly that way can be far off.", "It would be 24% higher without four-phonon scattering, the same with one isotope of each element, and the same by relaxation times, which treat every collision as resisting the flow. Tunnelling between modes gives 28% of it, or 0.11 W/(m K), which is left out of the shares of the heat above. Our own correction for the longest sound waves, which phono3py's mesh samples poorly, gives 8% of the conductivity. In grains of 100 nm, whose walls scatter every phonon, it is 0.36 W/(m K), or 90% as much. That includes 0.11 W/(m K) of tunnelling, which was calculated again with the walls' scattering added to the modes' widths. Of the heat in those grains, tunnelling aside, half is carried below 28 cm⁻¹ and nine tenths below 70, and the lowest three branches carry 58%. With tunnelling, the conductivity within such a grain is 0.34 W/(m K) along a, 0.28 along b and 0.45 along c. Tunnelling isn't calculated again for the mean values without four-phonon scattering and with one isotope of each element, but is held at 0.11 W/(m K).", "By the fitted force constants, the lowest optical mode at Γ is 26 cm⁻¹, moving the atoms mostly along c, with 40% of its kinetic energy on Ag, 33% on Cs and 27% on Br (14% on Br2 and 13% on Br1); and the lowest mode of the waves that double the cell, at the zone-boundary point q = (1, 0, 0) ≡ (0, 1, 0), is 16 cm⁻¹, moving the atoms mostly along c, with 65% of its kinetic energy on Cs and 32% on Br (32% on Br1). Under 40 cm⁻¹ the fit can be off by tens of cm⁻¹, and can hide a weak instability. A mode can be low because its atoms are heavy, so these shares needn't show which atom is held most loosely.", "At 300 K its phonons are strongly damped. Heat then also shifts their frequencies, which is left out, and can change the value by a third or more.", "A separate calculation of its harmonic spectrum, by frozen waves, found no imaginary mode at its own wavevectors."]}, "run_times": {"this_property": ["Drawing of randomly displaced supercells: 1 s on 4 vCPUs (Intel Xeon).", "r²SCAN+rVV10 single point, 94 runs: from 9 s (24 atoms, 3 k-points) to 26 s (40 atoms, 3 k-points) on 4 vCPUs (AMD EPYC), summing to 26 min.", "r²SCAN+rVV10 single point, 50 runs: from 7 s (40 atoms, 4 k-points) to 14 s (40 atoms, 2×2×2 k-mesh) on 16 vCPUs (AMD EPYC), summing to 7.7 min.", "r²SCAN DFPT permittivity and Born charges with their ground state (8 atoms, 60 k-points, further k-points of its own for the field's response): 14 s on 16 vCPUs (AMD EPYC).", "phono3py and FourPhonon, phonon Boltzmann transport with three-phonon scattering and randomly sampled four-phonon processes, after a fit of force constants to given forces (8 atoms, 1,326 three-phonon q-points): 4.1 min on 16 vCPUs (AMD EPYC).", "Together these used 4.9 vCPU-hours."]}}